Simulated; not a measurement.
{"formula": "MgZr3Ti2", "space_group": "P4/mmm", "property": "electric field gradients and quadrupole couplings", "method": {"name": "r²SCAN", "program": "dft", "known_error": "In our tests on 74 crystals, 83 quadrupole couplings of various elements lay typically 10% from the measured ones, and within 25% four times in five, though small ones can be far off."}, "notes": ["The gradients are for atoms at rest. Vzz is the tensor's principal value of largest size. A coupling is the size of eQVzz/h, for the isotope's tabulated quadrupole moment Q (Stone, IAEA, INDC(NDS)-0833, 2021). A site's number counts its element's sites in the structure's order."], "caution": "Some of these results are doubtful; see the notes after them.", "structure": {"cell": {"a": 3.052, "c": 13.697}, "sites": [["Mg", "1a", 0, 0, 0], ["Zr", "1d", 0.5, 0.5, 0.5], ["Zr", "2h", 0.5, 0.5, 0.1897], ["Ti", "2g", 0, 0, 0.3404]], "relaxed_in": "r²SCAN", "starting_structure": "a calculated one from the Alexandria database"}, "values": {"sites": {"Mg": {"Vzz_1e21_V_per_m2": -1.62, "asymmetry": 0.0, "isotope": "25Mg", "quadrupole_coupling_size_MHz": 7.8, "highest_NQR_line_MHz": 2.34}, "Zr1": {"Vzz_1e21_V_per_m2": -5.44, "asymmetry": 0.0, "isotope": "91Zr", "quadrupole_coupling_size_MHz": 23.1, "highest_NQR_line_MHz": 6.94}, "Zr2": {"Vzz_1e21_V_per_m2": -3.19, "asymmetry": 0.0, "isotope": "91Zr", "quadrupole_coupling_size_MHz": 13.6, "highest_NQR_line_MHz": 4.07}, "Ti": {"Vzz_1e21_V_per_m2": 0.43, "asymmetry": 0.0, "Vzz_axis": "along c", "isotope": "49Ti", "quadrupole_coupling_size_MHz": 2.57, "highest_NQR_line_MHz": 0.55}}}, "ground_state": {"method": "r²SCAN", "program": "dft", "energy_above_hull_meV_per_atom": 48, "magnetic_order": "none"}, "notes_on_the_results": {"notes": ["At Mg, Zr1 and Zr2, a coarser mesh of k-points may change the gradient by up to a quarter, or by 0.04 × 10²¹ V/m² where it is small."]}, "run_times": {"this_property": ["r²SCAN single point with electric field gradients (6 atoms, 3,136 k-points): 15 s on 16 vCPUs (AMD EPYC).", "r²SCAN single point with electric field gradients (6 atoms, 1,452 k-points): 18 s on 4 vCPUs (AMD EPYC).", "Together these used 5.2 vCPU-minutes."]}}